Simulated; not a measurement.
{"molecule": "HfH3Cl", "what": "The cross section and rate for the ionisation of chlorotrihydridohafnium by electrons, with its polarisability, in the gas", "formula": "H3ClHf", "about": "Each species is calculated as one molecule in vacuum, in its lowest form found. Molecules are chosen to fill series, and some have never been made.", "series": ["The ions of MH3Cl, in the gas", "The ions of HfClX3, in the gas", "The ions of HfH3X, in the gas", "The ions of HfHₙCl, in the gas", "The ions of HfH₄₋ₙClₙ, in the gas"], "method": {"structure": "The lowest form found of the neutral, a singlet, from starts that the learned potential OrbMol-v2 proposed. It was relaxed in ωB97X-D3(BJ), in PySCF.", "cross_section": "The binary-encounter-Bethe (BEB) model of Kim and Rudd (Phys. Rev. A 50, 3954), a formula with no fitted constant, on the binding and kinetic energies of Hartree–Fock orbitals from PySCF 2.15.1. Those are in def2-TZVP. The level with the largest share (99%) of the orbital that ωB97X-D3(BJ)'s ion lacks is moved to ωB97M-V's vertical ionisation energy, as is any that lies above that, and the others keep Hartree–Fock's energies, which are often too deep. The rates depend strongly on those levels, so they're rougher than the peak. It's the total over all the ions that a collision gives, but leaves out excitation followed by autoionisation. Orbitals of like energies are listed together. Atoms beyond Ne have that basis uncontracted, and SBKJC core potentials, after Huo and Kim (Chem. Phys. Lett. 319, 576). Ionisation from those cores is left out.", "on_G₀W₀'s_levels": "The same sum, on ωB97X-D3(BJ)'s orbitals in that basis, with their binding energies from PySCF's G₀W₀ (density-fitted, by analytic continuation), and with no level moved. Each estimates a band of the photoelectron spectrum, without spin–orbit coupling, though beyond about 20 eV a real band often breaks up into satellites. Levels that DFT puts deeper than 40 eV only keep DFT's energies, and are marked so. A level's make-up is Löwdin's, in the free atoms' orbitals.", "dipole_and_polarisability": "ωB97M-V without its VV10 term, in PySCF, with all electrons in x2c-TZVPPall and diffuse functions. The polarisability is the electronic part alone, from the dipole in small static fields."}, "checks_against_measurements": ["On 1 measured peak cross section of a transition metal's compound, BEB on Hartree–Fock's levels is off by 0.30 Å² (2.0%), but that is too few to judge. BEB on G₀W₀'s levels is off by 9.7%.", "The rates, and the cross sections away from the peak, aren't checked.", "On 23 measured first photoelectron bands of transition metals' compounds (mostly closed shells), G₀W₀ is off by a mean of 0.25 eV (2.6%) and at most 0.7 eV, which passes the limit of 5% that was set beforehand. Their deeper levels aren't checked.", "On 16 measured polarisabilities (of hydrides, halides, three metallocenes and OsO4), ωB97M-V is off by a mean of 0.31 Å³ (3.6%), which passes the limit of 6% that was set beforehand, as do its trends. It had no case like this one, so this counts as unchecked."], "vertical_ionisation_energy_eV": {"ωB97M-V": 11.16, "PBE0-D3(BJ)": 10.84, "r²SCAN-D4": 10.69, "B2GP-PLYP-D3(BJ)": 11.09, "CCSD(T)": 11.18}, "Hartree–Fock_orbitals_[binding_eV,kinetic_eV,electrons]": [[12.0, 18.7, 4, "moved to the ionisation energy"], [13.0, 16.4, 2], [13.3, 22.2, 4], [14.6, 23.3, 2], [29.5, 15.8, 2], [46.3, 43.5, 6], [83.0, 33.2, 2]], "BEB_cross_section_Å²": {"12 eV": 0.222, "15 eV": 1.51, "20 eV": 3.99, "30 eV": 6.8, "50 eV": 8.61, "70 eV": 8.81, "100 eV": 8.34, "200 eV": 6.39, "500 eV": 3.65, "1000 eV": 2.19}, "its_peak": {"eV": 65, "Å²": 8.83}, "BEB_rate_coefficient_for_Maxwellian_electrons_m³_per_s": {"kT = 2 eV": {"value": 2e-16, "with_the_methods'_highest_and_lowest_ionisation_energies": [2e-16, 2.5e-16]}, "kT = 3 eV": {"value": 1.9e-15, "with_the_methods'_highest_and_lowest_ionisation_energies": [1.9e-15, 2.2e-15]}, "kT = 5 eV": {"value": 1.3e-14, "with_the_methods'_highest_and_lowest_ionisation_energies": [1.3e-14, 1.5e-14]}, "kT = 10 eV": {"value": 6.8e-14, "with_the_methods'_highest_and_lowest_ionisation_energies": [6.8e-14, 7.2e-14]}}, "on_G₀W₀'s_levels": {"G₀W₀_levels_[binding_eV,kinetic_eV,electrons,make-up]": [[11.3, 19.5, 4, "65% H 1s, 27% Hf 5d"], [12.3, 17.0, 2, "53% H 1s, 23% Hf 6s"], [12.7, 22.5, 4, "89% Cl 3p"], [13.8, 23.3, 2, "76% Cl 3p"], [25.0, 15.8, 2, "90% Cl 3s"], [42.2, 43.4, 6, "98% Hf 5p", "DFT's"], [74.5, 33.7, 2, "98% Hf 5s", "DFT's"]], "BEB_cross_section_Å²": {"12 eV": 0.188, "15 eV": 1.75, "20 eV": 4.33, "30 eV": 7.28, "50 eV": 9.16, "70 eV": 9.36, "100 eV": 8.85, "200 eV": 6.75, "500 eV": 3.85, "1000 eV": 2.31}, "its_peak": {"eV": 64, "Å²": 9.38}, "BEB_rate_coefficient_for_Maxwellian_electrons_m³_per_s": {"kT = 2 eV": 2.2e-16, "kT = 3 eV": 2.1e-15, "kT = 5 eV": 1.5e-14, "kT = 10 eV": 7.3e-14}, "agreement": "Its first level, at 11.26 eV, is 1% above ωB97M-V's vertical ionisation energy without its spin–orbit shift. Its peak is 6% above that on Hartree–Fock's levels, and its rate at kT = 3 eV is 10% above theirs."}, "in_ωB97M-V": {"dipole_moment_D": 0.41, "mean_polarisability_Å³": 8.77}, "atoms_in_ωB97X-D3(BJ)_Å": "Hf 0.000 0.000 0.000; H 0.346 -1.681 -0.675; H -1.810 0.159 0.318; H 0.506 1.264 -1.244; Cl 1.179 0.317 1.972", "run_times": ["ωB97X-D3(BJ) relaxations of a neutral species, with its vibrations, and its single points in four functionals and with spin–orbit coupling, and its ions at that structure, its Hartree–Fock orbitals and its dipole in small fields, in PySCF (5 atoms): 391 s on 4 vCPUs (AMD EPYC).", "ωB97X-D3(BJ) single points of a neutral and its cation, with the neutral's Hartree–Fock orbitals and G0W0 levels, in PySCF (5 atoms): 18 s on 4 vCPUs (AMD EPYC)."]}